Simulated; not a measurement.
{"formula": "CrMn2Zn", "space_group": "Fm-3m", "property": "optical response and colour of a metal", "method": {"name": "r²SCAN", "program": "dft", "known_error": "In our tests on 21 metals, its reflectance near 633 nm missed the measured one by 4 percentage points in the median, but by 19 to 28 in copper, TiN and AuAl₂, and in an earlier test by 38 in VN."}, "notes": ["The spectrum is that of independent particles, without local fields or spin–orbit coupling. The free electrons' damping isn't calculated, but taken as 0.1 eV. The transitions between bands are smeared by 0.1 eV, and their lifetimes, which would smooth peaks and dips, are left out.", "A reflectance is a flat surface's at normal incidence, and the colour is that of its mirror reflection in daylight. They and ε are means over polarisations. The film is free-standing and has that mean ε, and the sunlight is AM1.5G. The sphere is far smaller than the wavelength, and a value for a range is a mean over photon energy. The dip is the lowest clear local minimum from 390 to 750 nm, and its place is only rough.", "These are the figures of the magnetic order that is given, and can change much with that order. The plasma energy and colour can be far off if the moments are false.", "The lowest plasmon is taken as the first energy at which ε₁ rises through zero with an ε₂ under 2, or under 5 if that zero is sharp. The strongest peak of energy loss can lie far higher. Over 8 eV ε₁ often grazes zero, so the plasmon can be many eV wide, and another zero could have counted. Its energy hasn't been tested against measurement.", "The remaining notes are on the crystal's structure and ground state.", "r²SCAN can give a metal moments that are too large, or that the real one lacks, and can choose the wrong order.", "r²SCAN's large moments on Mn made several metals' volumes over 5% too large in our tests."], "caution": "The crystal's structure or ground state is in some doubt; see the notes after the results.", "values": {"unscreened_plasma_energy_of_free_electrons_eV": 4.72, "lowest_plasmon_eV": 14.52, "interband_onset_eV": null, "reflectance_percent": {"450 nm": 42, "550 nm": 39, "633 nm": 30, "650 nm": 34}, "permittivity_at_633_nm": {"ε1": 1.9, "ε2": 6.4}, "dip_in_reflectance": {"wavelength_nm": 620, "reflectance_percent": 29}, "interband_ε2": {"0.5 eV": 42, "0.75 eV": 36, "1 eV": 31, "1.25 eV": 26, "1.5 eV": 15, "2 eV": 6.4, "3 eV": 14, "5 eV": 7.5}, "colour_CIELAB": {"L*": 68, "a*": -7, "b*": -6, "C*": 9}, "sunlight_absorbed_by_an_opaque_piece_percent": 45, "daylight_through_a_10_nm_film_percent": 39, "absorption_of_a_small_sphere_in_water_um2_per_um3": {"400 to 700 nm": 16, "700 to 1350 nm": 7.7}, "mean_interband_ε2_from_800_to_2500_nm": 29}, "structure": {"cell": {"a": 6.106}, "sites": [["Cr", "4a", 0, 0, 0], ["Mn", "8c", 0.25, 0.25, 0.25], ["Zn", "4b", 0.5, 0.5, 0.5]], "relaxed_in": "r²SCAN", "starting_structure": "a calculated one from the Alexandria database"}, "ground_state": {"method": "r²SCAN", "program": "dft", "energy_above_hull_meV_per_atom": 0, "magnetic_order": "ferrimagnetic"}, "notes_on_the_results": {"notes": ["The mean ε₁ first rises through zero at 1.90 eV, but with an ε₂ of 6.5 that is too damped to count as a plasmon. The lowest zero that is sharp, or has little loss, is the plasmon at 14.52 eV.", "Up to 8 eV, the mean ε₂ of the transitions between bands has local peaks of 15 at 3.4 eV and 5.6 at 7.2 eV. It is already over 1 at 0.3 eV, the lowest energy that is looked at, so no onset is given. A clear window, in which it stays under 1 just above the plasmon, is looked for only where the plasmon lies under 5 eV.", "Between 0.5 and 5 eV, a small sphere of it in water absorbs with its most prominent peak at 1.84 eV, where its cross-section for each volume is 27 μm² per μm³ and ε is −2.0 + 7.0i. By 5 eV that cross-section has risen further, to 70. The sphere's plasmon needs ε₁ near −3.5 and a small ε₂.", "The remaining notes are on the crystal's structure and ground state.", "The crystal's relaxation moved far from the starting structure.", "The crystal's relaxation began in space group I4/mmm with 4 atoms in the primitive cell, and ended within 0.03 Å of the higher symmetry of space group Fm-3m."]}, "run_times": {"this_property": ["r²SCAN single point with independent-particle optics (4 atoms, 16×16×16 k-mesh, 65 bands, k·p interpolation between the k-points, spin-polarised): 1.8 min on 4 vCPUs (Intel Xeon)."]}}